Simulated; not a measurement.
{"film": "amorphous In–Zn oxide (In:Zn = 1:2)", "defect": "one added H", "method": "Plane-wave PAW DFT in VASP 6.6.1, with the potentials In_d, Ga_d_GW, Zn, O and H, at 450 eV, in a periodic amorphous cell of about 72 metal atoms, made self-consistent at the one k-point (¼, ¼, ¼). Each run begins with a rough one in PBEsol, which in a charged cell gives a BRMIX warning, as it starts from neutral atoms. Every run is a single point at a structure that r²SCAN relaxed in our DFT code, in a cell that a learned potential had quenched. A defect's structure is a minimum from a search about one site. It needn't be the lowest there, nor its charge the stable one. The cell has one defect for about 100 O, and a uniform background cancels any charge. Its O are matched to the perfect film's by the least movement, which also names any vacant site, and a distance from the defect is from the nearest of that site and its H. r²SCAN and LAK are meta-GGAs, and HSE06 is a screened hybrid. A shift is a core electron's binding energy, as XPS sees it, less its element's mean in the perfect cell. An initial-state shift has no hole, and is that of the depth of r²SCAN's 1s level, for the metals too. A shift with the hole comes from the cost in total energy of taking an electron from one atom's O 1s, In 3d, Ga 2p or Zn 2p shell and out of the cell, while the valence electrons relax, without spin, and the atoms and the other core electrons are held. That cost less the 1s level's depth is set against its mean over eight O, or two atoms of that metal, drawn at random from the perfect cell, and the difference is added to the initial-state shift. A defect's cell is aligned with the perfect one on the levels of the half of the atoms that lie furthest from the defect. The atoms described are any hydroxyl's O, the nearest metal to any H on metal and, where electrons are trapped, the nearby metal or pair of metals whose spheres gain most s electrons in r²SCAN. Beside an H, those must also match the metals that hold the electrons in our DFT code. If that leaves no O or no metal, the most changed one is added, which is that within 4 Å whose 1s level the defect moves most, up or down. In, Ga and Zn count as bonded to O within 2.65, 2.35 and 2.5 Å, and to H within 2.45, 2.2 and 2.25, and H to O within 1.3.", "film's_making": "The film is modelled by 7 cubic, periodic and stoichiometric cells of 156 atoms, with no surface and no hydrogen of their own. A learned potential cooled each from a melt, at 10 K/ps from 1,900 to 700 K, at no pressure. 1 more of this film's cells was dropped for beginning to crystallise. r²SCAN relaxed the cells to zero pressure, though a cube keeps a shear stress of about 1 GPa, and aged them: it put a vacancy (neutral, and +2) or a proton at each O, or a hydride beside each metal atom, relaxed, undid that and relaxed again, and kept any form that was over 0.04 eV lower with no O–O or metal–metal bond. A wider search can still find lower ones. A sputtered or ALD film isn't made so, and its structure may differ.", "known_errors": "An initial-state shift can have the wrong sign beside a defect: in our first 450 or so defects, r²SCAN's hole added 0.4 to 1.0 eV at a hydroxyl, and took 0.3 to 1.0 eV from a metal with trapped electrons, 0.2 ± 0.1 from a hydride's metal and 0.1 ± 0.2 from an O beside a vacancy. Beside a charged defect that was alone, with no free carriers, the shifts would be roughly 0.2 eV higher for each positive charge and lower for each negative one, which can be 100% of them, and that isn't added. The few drawn atoms leave the zero of the shifts with a hole unsure by about 0.04 eV, or 8% of a shift of 0.5 eV. In five defects' cells, a cutoff of 600 eV or four k-points moved r²SCAN's shifts by at most 0.01 eV, or 2% of their mean size. Between gases, such shifts were within about 5% of those of PySCF with all electrons, though each metal had only two or three gases. No larger cell was tried, and no second code has repeated a film.", "lab_check": "Against hydroxyls' measured O 1s shifts in eight crystalline hydroxides and oxyhydroxides, r²SCAN's were 14% (0.16 eV) off on average, mostly too small, which passes our bar of 25%. LAK's and HSE06's were 12% off. In amorphous InGaZnO₄, ZnGa₂O₄ and ZnAl₂O₄, seven separations of O 1s from a metal's line, less the same in that metal's own oxide, were 92% (0.23 eV) off in r²SCAN, which misses that bar, though the sources themselves scatter by 0.1 to 0.3 eV. The shifts of metal–metal bonds in GaSe and InSe had the right sign and were 33% too small, but are too few for a test. No shift at a vacancy or a hydride was checked.", "series": "XPS shifts: added H atoms in amorphous In–Zn oxide (In:Zn = 1:2)", "cell": {"name": "cell 2, site 94", "atoms_with_no_defect": "In24 Zn48 O84", "side_Å": 12.53, "film's_density_g/cm³": 6.17}, "charge": "+1", "hydrogen_is": "a hydroxyl", "atoms_within_4_Å_of_the_defect_or_described_below,_by_their_numbers_in_this_cell,_xyz_in_Å": "H 156: 0.00 0.00 0.00; O 99: -0.02 0.02 -0.99; O 149: 0.42 -0.26 1.77; Zn 26: 2.05 0.23 -1.41; Zn 57: -1.86 0.35 -1.68; O 120: -1.20 -2.26 0.26; In 23: 0.14 -2.16 -1.65; In 9: 0.49 -2.37 1.63; O 84: 2.89 0.67 0.21; O 95: -2.44 0.74 1.67; Zn 58: -2.79 -1.05 0.71; Zn 51: -1.95 2.36 0.66; In 16: 2.24 0.56 2.38; In 2: -0.83 0.76 3.12; O 108: 1.33 -3.12 -0.16; O 94: 1.92 -1.42 -2.60; O 102: -0.50 3.55 0.28; O 152: -3.44 -0.59 -1.08; O 104: -2.86 2.20 -1.07; O 136: -1.57 -2.02 -2.87; O 73: 2.14 1.31 -3.01", "about_this_form": ["The film doesn't go back once this defect is undone, so its changes include a lasting rearrangement."], "atoms": [{"line": "O 1s of atom 99", "is": "a hydroxyl's O", "neighbours_(and_how_many_O_each_metal_has)": "Zn at 1.99 Å (4 O), Zn at 2.13 Å (4 O), In at 2.29 Å (6 O); H at 0.989 Å", "from_the_defect_Å": 0.99, "in_the_perfect_film": "Zn at 1.96 Å (4 O), Zn at 2.00 Å (4 O), Zn at 2.04 Å (4 O), In at 2.30 Å (6 O)", "moved_from_there_Å": 0.26, "initial-state_shift_in_r²SCAN_eV": 1.17, "of_which_the_change_from_the_perfect_film_eV": 1.18, "shift_with_the_hole_eV": {"r²SCAN": 1.85, "LAK": 2.0, "HSE06": 1.89}}, {"line": "Zn 2p of atom 51", "is": "the most changed metal within 4 Å", "neighbours": "O at 1.92, 1.97, 1.97 and 2.22 Å; nearest metal Zn at 2.59 Å", "from_the_defect_Å": 3.13, "in_the_perfect_film": "O at 1.91, 1.99, 2.04 and 2.12 Å; nearest metal Zn at 2.67 Å", "moved_from_there_Å": 1.27, "initial-state_shift_in_r²SCAN_eV": 0.63, "of_which_the_change_from_the_perfect_film_eV": 0.53, "shift_with_the_hole_eV": {"r²SCAN": 0.55, "LAK": 0.54, "HSE06": 0.56}}], "other_atoms_within_4_Å": {"columns": "the atom (and its neighbours), its distance from the defect in Å, its initial-state shift in r²SCAN, and the change in that from the perfect film, in eV", "rows": ["O 149 (In3) 1.83 0.35 0.18", "Zn 26 (4 O) 2.50 0.19 0.28", "Zn 57 (4 O) 2.53 0.34 0.41", "O 120 (In3Zn) 2.57 0.07 -0.04", "In 23 (6 O) 2.72 0.27 0.17", "In 9 (5 O) 2.92 -0.13 0.05", "O 84 (In2Zn2) 2.97 -0.07 0.22", "O 95 (InZn3) 3.05 0.81 0.14", "Zn 58 (4 O) 3.07 0.38 0.20", "In 16 (5 O) 3.31 0.13 0.18", "In 2 (5 O, was 4 O) 3.32 0.21 -0.20", "O 108 (In4) 3.40 0.24 0.10", "O 94 (InZn3) 3.53 0.24 0.23", "O 102 (Zn4, was Zn3) 3.60 -0.01 0.27", "O 152 (In2Zn2) 3.66 0.20 -0.03", "O 104 (InZn4, was InZn3) 3.77 0.27 0.36", "O 136 (In3Zn, was In2Zn2) 3.84 0.04 0.08", "O 73 (InZn3) 3.92 0.20 0.13"]}, "initial-state_shifts_in_r²SCAN_of_the_cell's_83_O_other_than_a_hydroxyl's": {"mean_change_from_the_perfect_film_of_the_11_within_4_Å_eV": 0.15, "greatest_eV": {"here": 0.87, "at_the_same_sites_in_the_perfect_film": 0.76}, "number_over_+0.8_eV": {"here": 2, "at_the_same_sites_in_the_perfect_film": 0}}, "rough_addition_to_the_shifts_beside_the_defect_if_it_were_alone,_with_no_background_or_free_carriers,_as_a_point_charge_in_the_film's_calculated_static_permittivity_eV": 0.19, "mean_seconds_for_one_hole_on_16_vCPUs,_with_the_last_two_starting_from_r²SCAN's_orbitals": {"the start in PBEsol": 201, "r²SCAN": 338, "LAK": 538, "HSE06": 1959}, "run_times": ["r²SCAN ground state, with core levels and field gradients, in VASP, 2 runs (156 to 157 atoms): 508 to 539 s each on 16 vCPUs (AMD EPYC, Intel Xeon).", "single points with a core hole in r²SCAN, then LAK, then HSE06, in VASP, 2 runs (157 atoms): 2,739 to 3,335 s each on 16 vCPUs (AMD EPYC, Intel Xeon).", "LAK ground state, with core levels and field gradients, in VASP (157 atoms): 494 s on 16 vCPUs (Intel Xeon).", "HSE06 ground state, with core levels and field gradients, in VASP (157 atoms): 1,833 s on 16 vCPUs (AMD EPYC)."]}